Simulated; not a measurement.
{"formula": "ZrTaZn4", "space_group": "F-43m", "property": "plasma frequency and Fermi velocity", "method": {"name": "r²SCAN", "program": "The DFT code and BoltzTraP2 26.3.1", "known_error": "In our tests on 28 metals, its plasma frequencies missed the measured ones by 13% in the median and were mostly too high, most of all in the magnets Fe and FeSn, at 1.7 and 2.6 times the measured."}, "notes": ["BoltzTraP2 interpolated the bands from 290 irreducible k-points. The sums over the Fermi surface are at 300 K, without spin–orbit coupling, averaged over magnetic domains. The plasma frequency is Drude's, unscreened. All electrons are taken to have one mean free path λ, which isn't calculated. Correlations that make electrons heavier are left out.", "These are the figures of the magnetic order that is given, and can change much with that order.", "The remaining notes are on the crystal's structure and ground state.", "The magnetic orders were compared without spin–orbit coupling, which is strong on Ta, and can change which is lowest.", "r²SCAN can give a metal moments that are too large, or that the real one lacks, and can choose the wrong order."], "caution": "The crystal's structure or ground state is in some doubt; see the notes after the results.", "values": {"plasma_frequency_eV": 2.85, "rms_fermi_velocity_1e5_m_per_s": 3.0, "resistivity_times_mean_free_path_1e-16_ohm_m2": 20.4}, "structure": {"cell": {"a": 7.197}, "sites": [["Zr", "4a", 0, 0, 0], ["Ta", "4c", 0.25, 0.25, 0.25], ["Zn", "16e", 0.6245, 0.6245, 0.6245]], "relaxed_in": "r²SCAN", "starting_structure": "a calculated one from the Alexandria database"}, "ground_state": {"method": "r²SCAN", "program": "dft", "energy_above_hull_meV_per_atom": 44, "magnetic_order": "antiferromagnetic"}, "notes_on_the_results": {"notes": ["On their own k-mesh, these sums have 0.54 states per eV and atom at the Fermi level.", "The remaining notes are on the crystal's structure and ground state.", "In its magnetic order, a distortion strains the crystal by up to 0.8% and shifts atoms by up to 0.02 Å, which is averaged out in the structure that is given."]}, "run_times": {"this_property": ["r²SCAN single point with band energies, 5 runs (12 atoms, 500 k-points, spin-polarised): from 19 s (bands at 132 k-points) to 64 s (bands at 320 k-points) on 16 vCPUs (AMD EPYC), summing to 3.5 min.", "BoltzTraP2, band interpolation and Boltzmann transport, 3 runs (12 atoms, 14 bands): from 4 s (58 irreducible k-points) to 6 s (290 irreducible k-points) on 4 vCPUs, summing to 14 s.", "Together these used 56 vCPU-minutes."]}}